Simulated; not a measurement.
{"formula": "Rb2CaNp3O12", "space_group": "C2/m", "property": "magnetic ordering temperature, exchange couplings and magnons", "method": {"name": "r²SCAN+U (U = 1 eV on Np) fit to collinear orders' energies, with a classical Monte Carlo", "program": "The DFT code and UppASD 6.0.2", "known_error": "Our tests had too few crystals with such spins to give its error."}, "notes": ["These values belong to the calculated collinear order, which may well not be the real one, and another order would have others.", "The couplings are from the energies of collinear orders, with the relaxed crystal held. 10 runs were made, in cells of up to 36 atoms. The k-meshes have 15 to 18 points.", "The Curie–Weiss temperature is much rougher than an ordering temperature, and can have the wrong sign where couplings compete.", "With the same couplings, quantum spins S would have mean-field and Curie–Weiss temperatures (S + 1)/S times as large as these classical ones.", "With a U the couplings and magnons may still be too strong. Classical spins order too low, which can hide that in the temperature.", "An element's sites are numbered as they come in the structure.", "The remaining notes are on the crystal's structure and ground state.", "The ground state's moments on neptunium are the spins alone, without the orbital moments that spin–orbit coupling brings. The real moments on neptunium, and their order, may be quite different, or they may vanish.", "With spin–orbit coupling a gap in r²SCAN+U is usually too narrow, so it needn't be nearer the real one than the gap without.", "r²SCAN+U can choose the wrong magnetic order, or give one to a crystal that really has none.", "With a U, an order of the f orbitals can distort a crystal far more than it really does."], "caution": "The crystal's structure or ground state is in some doubt; see the notes after the results.", "values": {"curie_temperature_K": null}, "structure": {"cell": {"a": 13.226, "b": 8.007, "c": 7.582, "beta": 121.98}, "sites": [["Rb", "4i", 0.345, 0, 0.5271], ["Ca", "2a", 0, 0, 0], ["Np", "2c", 0, 0, 0.5], ["Np", "4e", 0.25, 0.25, 0], ["O", "4i", 0.0777, 0, 0.3547], ["O", "4i", 0.3092, 0, 0.0614], ["O", "8j", 0.1181, 0.1979, 0.698], ["O", "8j", 0.1479, 0.2005, 0.0921]], "relaxed_in": "r²SCAN+U (U = 1 eV on Np)", "starting_structure": "a calculated one from the Alexandria database"}, "ground_state": {"method": "r²SCAN+U", "program": "dft", "energy_above_hull_meV_per_atom": 81, "magnetic_order": "ferromagnetic", "kind_of_order_is_decided_in_this_method": false}, "notes_on_the_results": {"notes": ["Because of the f moments of Np, none of the figures below is given as a value.", "They are fitted to E = −Σ J e·e over pairs of unit vectors, so a positive J favours parallel spins. There are 4 couplings, out to 8.0 Å, which take in those of longer bonds. The fit misses the energies by 0.00 meV per spin, where those energies span 0.40 meV per spin. The spins are Np1 1.0 μB, by the orders' net moments. Spin–orbit coupling is left out, and the functional describes the f moments of Np badly, so what follows may be far from the truth.", "The chief couplings in meV, each with the first atom's number of such neighbours: Np1–Np1 −0.01 (2 at 7.58 Å), 0.00 (4 at 7.73 Å), +0.10 (4 at 8.01 Å), 0.00 (2 at 8.01 Å).", "All of one atom's couplings add up to: Np1 +0.37 meV.", "Cooled in UppASD, the model ends in another collinear order, 0.02 meV per spin below this order. That gain is 8.4% of the cooled state's energy. In that state the Np1–Np1 pairs at 7.58 Å that are parallel in this order have a mean cosine of −1.00, and the Np1–Np1 pairs at 7.73 Å that are parallel in this order have a mean cosine of −1.00.", "In a classical Monte Carlo (UppASD) the cooled state orders at 0.93 K, against 1.5 K in mean field. That state isn't the collinear order that was calculated. The Curie–Weiss temperature is +1.4 K for these classical spins.", "The remaining notes are on the crystal's structure and ground state.", "The crystal's relaxation moved far from the starting structure.", "The crystal's relaxation began in space group R-3m with 18 atoms in the primitive cell, and didn't keep that symmetry.", "The magnetic order is undecided, since the lowest states are too close to rank with confidence. The spins lie 7.6 Å or more apart and hardly couple, so they would be paramagnetic at all but the lowest temperatures."]}, "run_times": {"this_property": ["r²SCAN+U single point, 10 runs (36 atoms, spin-polarised): from 40 s (15 k-points) to 2.2 min (18 k-points) on 16 vCPUs (Intel Xeon), summing to 13 min.", "UppASD, classical Heisenberg Monte Carlo temperature scan with the model's ground state (1 spin and 6 couplings per cell, supercells of some thousands of spins): 23 s on 16 vCPUs (AMD EPYC).", "Together these used 3.7 vCPU-hours."]}}